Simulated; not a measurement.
{"formula": "V4AlC2As", "space_group": "P-6m2", "property": "optical response and colour of a metal", "method": {"name": "r²SCAN", "program": "dft", "known_error": "In our tests on 21 metals, its reflectance near 633 nm missed the measured one by 4 percentage points in the median, but by 19 to 28 in copper, TiN and AuAl₂, and in an earlier test by 38 in VN."}, "notes": ["The spectrum is that of independent particles, without local fields or spin–orbit coupling. The free electrons' damping isn't calculated, but taken as 0.1 eV. The transitions between bands are smeared by 0.1 eV, and their lifetimes, which would smooth peaks and dips, are left out.", "A reflectance is a flat surface's at normal incidence, and the colour is that of its mirror reflection in daylight. They and ε are means over polarisations. The film is free-standing and has that mean ε, and the sunlight is AM1.5G. The sphere is far smaller than the wavelength, and a value for a range is a mean over photon energy.", "The lowest plasmon is taken as the first energy at which ε₁ rises through zero with an ε₂ under 2, or under 5 if that zero is sharp. The strongest peak of energy loss can lie far higher. Over 8 eV ε₁ often grazes zero, so the plasmon can be many eV wide, and another zero could have counted. Its energy hasn't been tested against measurement."], "structure": {"cell": {"a": 2.996, "c": 12.183}, "sites": [["V", "2g", 0, 0, 0.3514], ["V", "2h", "1/3", "2/3", 0.1744], ["Al", "1a", 0, 0, 0], ["C", "2i", "2/3", "1/3", 0.2604], ["As", "1d", "1/3", "2/3", 0.5]], "relaxed_in": "r²SCAN", "starting_structure": "a calculated one from the Open Quantum Materials Database"}, "values": {"unscreened_plasma_energy_of_free_electrons_eV": 3.19, "least_unscreened_plasma_energy_over_polarisations_eV": 1.43, "polarisation_of_plasmon_and_onset": "across c", "lowest_plasmon_eV": 22.02, "interband_onset_eV": null, "reflectance_percent": {"450 nm": 46, "550 nm": 51, "633 nm": 52, "650 nm": 52}, "permittivity_at_633_nm": {"ε1": 3.7, "ε2": 20}, "interband_ε2": {"0.5 eV": 49, "0.75 eV": 37, "1 eV": 30, "1.25 eV": 33, "1.5 eV": 35, "2 eV": 20, "3 eV": 14, "5 eV": 15}, "colour_CIELAB": {"L*": 77, "a*": -1, "b*": 5, "C*": 5}, "sunlight_absorbed_by_an_opaque_piece_percent": 45, "daylight_through_a_10_nm_film_percent": 24, "width_of_hyperbolic_range_eV": 0.01, "absorption_of_a_small_sphere_in_water_um2_per_um3": {"400 to 700 nm": 13, "700 to 1350 nm": 4.4}, "mean_interband_ε2_from_800_to_2500_nm": 37}, "ground_state": {"method": "r²SCAN", "program": "dft", "energy_above_hull_meV_per_atom": 52, "magnetic_order": "none"}, "notes_on_the_results": {"notes": ["The free electrons' plasma energy is 3.19 eV (3.8 across c and 1.4 along c). The plasmon is given for light polarised across c, where the crystal conducts best. That polarisation's ε₁ first rises through zero at 0.82 eV, but with an ε₂ of 26 that is too damped to count as a plasmon. The lowest zero that is sharp, or has little loss, is the plasmon at 22.02 eV.", "Up to 8 eV, the mean ε₂ of the transitions between bands has local peaks of 57 at 0.6 eV, 35 at 1.4 eV and 16 at 5.2 eV. For light polarised across c, the ε₂ of the transitions between bands is already over 1 at 0.3 eV, the lowest energy that is looked at, so no onset is given. A clear window, in which it stays under 1 just above the plasmon, is looked for only where the plasmon lies under 5 eV.", "At 633 nm, by axis, ε is 9.0 + 18i across c and −6.9 + 24i along c. Depending on the polarisation, it reflects 47% across c and 62% along c, a contrast of 15 points.", "The absorption of a small sphere of it in water has no strong, clear peak between 0.5 and 5 eV, but rises to 30 μm² per μm³ by 5 eV. The sphere's plasmon needs ε₁ near −3.5 and a small ε₂.", "From 1.56 eV to 3.14 eV, ε₁ is negative for one polarisation and positive for another, and that is the widest of several such stretches. But to count as hyperbolic it has to be larger in size than ε₂ in both, and no such range is 0.05 eV wide. Within that stretch it comes nearest at 1.85 eV, where ε is 8.4 + 16i across c and −14 + 26i along c."]}, "run_times": {"this_property": ["r²SCAN single point with independent-particle optics (8 atoms, 900 k-points, 93 bands, k·p interpolation between the k-points): 45 s on 4 vCPUs (AMD EPYC)."]}}